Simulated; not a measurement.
{"formula": "UH12C8O6", "space_group": "P-1", "property": "lattice thermal conductivity", "of": {"temperature_K": 600}, "method": {"name": "the phonons' Boltzmann equation with three-phonon, four-phonon and isotope scattering, and wave-like tunnelling between branches, on forces from r²SCAN+rVV10", "program": "The DFT code, phono3py 4.13 and FourPhonon 1.3, with our own scripts for the force constants", "known_error": "In our tests near 300 K, some in PBEsol, crystals that were too anharmonic for this method or had imaginary modes came out at 0.3 to 4 times the measured value."}, "notes": ["An element's sites are numbered in the order in which the structure lists them.", "Wavevectors q are in the reciprocal axes of the conventional cell.", "The vibrations are calculated without spin–orbit coupling, which can shift them with such heavy atoms.", "The remaining notes are on the crystal's structure and ground state.", "The gap in r²SCAN+rVV10 is typically 20 to 30% too narrow, by our tests.", "With spin–orbit coupling a gap in r²SCAN+rVV10 is usually too narrow, so it needn't be nearer the real one than the gap without."], "caution": "Some of these results are doubtful; see the notes after them.", "structure": {"cell": {"a": 4.365, "b": 5.372, "c": 10.487, "alpha": 80.05, "beta": 80.95, "gamma": 85.37}, "sites": [["U", "1a", 0, 0, 0], ["H", "2i", 0.1954, 0.7815, 0.6845], ["H", "2i", 0.2144, 0.5681, 0.3398], ["H", "2i", 0.213, 0.1805, 0.5163], ["H", "2i", 0.2975, 0.5913, 0.5626], ["H", "2i", 0.3056, -0.0017, 0.3908], ["H", "2i", 0.3145, 0.3812, 0.2198], ["C", "2i", 0.3932, 0.6966, 0.6264], ["C", "2i", 0.4092, 0.096, 0.456], ["C", "2i", 0.416, 0.4822, 0.2838], ["C", "2i", 0.4157, 0.3063, 0.8027], ["O", "2i", 0.0502, 0.738, 0.9161], ["O", "2i", 0.149, 0.2553, 0.7877], ["O", "2i", 0.4654, 0.8295, 0.1016]], "relaxed_in": "r²SCAN+rVV10", "starting_structure": "a measured one from the Crystallography Open Database"}, "values": {"conductivity_W_per_m_K": null}, "ground_state": {"method": "r²SCAN+rVV10", "program": "dft", "energy_above_hull_meV_per_atom": 107, "magnetic_order": "none"}, "notes_on_the_results": {"notes": ["The conductivity isn't settled, since the calculation gives its phonons a mean width of 39.9% of their frequencies, counting none as over 100%, which is too wide for the method, whose limit is 8%. That width may be the method's error, since the crystal has stiff bonds, with phonons up to 3095 cm⁻¹, and where such bonds swing, as in a molecular ion, this method can overstate four-phonon scattering. Without four-phonon scattering, whose calculated rates are unsure once they are so high, the mean width would be 4.8%. The fitted force constants give no imaginary phonon.", "Much of the heat would pass by tunnelling between modes, which this method overestimates in a crystal of weakly bound layers, chains or molecules. The solution itself came to 2.64 W/(m K), as a mean over directions. That and the figures below may be far off, and count as no values. In our tests, crystals that were too anharmonic mostly came out at 0.4 to 0.9 times their measured conductivities, but CuI at 4 times. The force constants were fitted to the forces in 142 randomly displaced supercells, with Born charges found by perturbation theory with r²SCAN.", "By direction, the solution came to 2.63 W/(m K) along a, 2.59 along b and 2.99 along c, and its principal values are 1.81, 2.63 and 3.49. The lowest lies 33° from the normal to a and c. The lowest isn't settled, since much of it is tunnelling between modes, which this method overestimates across weakly bound layers or chains.", "The heat capacity is 2.91 MJ/(m³ K). In displacements as large as classical thermal motion's, the cubic forces are 21% of the harmonic ones. The strongest bonds set that figure, which says little of a loosely held atom. Over all the modes, most of which carry little heat, the phonons' widths are on average 39.9% of their frequencies, and would be 4.8% without four-phonon scattering. Four-phonon collisions make 39% of the scattering of those that carry the heat.", "Half of the heat is carried by phonons below 43 cm⁻¹, and nine tenths below 222, in a spectrum that reaches 3095 and whose widest gap runs from 1558 to 2974. Half is carried by free paths of over 4.9 nm, in modes that hold 0.38% of the heat capacity. Half is carried by phonons that are faster than 2.7 km/s, and half by those that live longer than 1.1 ps. These medians follow whichever modes still carry the heat, so more scattering can raise them.", "By frequency, in steps of 50 cm⁻¹ from zero, the shares of the heat are 57, 30, 2, 1, 1, 1 and 3%, with 5% above 350. By branch, counted from the lowest at each wavevector, the first 6 carry 17, 38, 29, 2, 1 and 1%, and the other 75 together 13%.", "These are the 8 modes with the largest shares of the heat on this mesh of 189 wavevectors, each with its number of equivalent wavevectors, its frequency, speed and lifetime, and their joint share: branch 2 at q = (1/9, 0, 0), ×2, 24 cm⁻¹, 3.0 km/s, 9.0 ps, 7.0%; branch 2 at q = (0, 1/7, 1/3), ×2, 18 cm⁻¹, 2.6 km/s, 6.8 ps, 4.7%; branch 3 at q = (0, 1/7, 0), ×2, 62 cm⁻¹, 6.4 km/s, 1.1 ps, 4.2%; branch 2 at q = (0, 1/7, 0), ×2, 20 cm⁻¹, 2.3 km/s, 8.2 ps, 3.8%; branch 1 at q = (0, 1/7, 1/3), ×2, 11 cm⁻¹, 2.3 km/s, 6.8 ps, 3.7%; branch 2 at q = (1/9, 0, 1/3), ×2, 43 cm⁻¹, 3.5 km/s, 3.1 ps, 3.7%; branch 3 at q = (0, 2/7, 1/3), ×2, 61 cm⁻¹, 6.6 km/s, 1.1 ps, 3.5%; branch 2 at q = (1/9, 1/7, 0), ×2, 40 cm⁻¹, 3.6 km/s, 3.2 ps, 3.4%. The modes nearest Γ also stand for the longer waves that the mesh misses, so their shares, and those of the lowest frequencies, depend on the mesh. The four-phonon rates are sampled at random, so the lifetime and share of a mode that is scattered mostly that way can be far off.", "It would be 18% higher without four-phonon scattering, the same with one isotope of each element, and the same by relaxation times. Tunnelling between modes gives 87% of it, or 2.3 W/(m K), which is left out of the shares of the heat above. Our own correction for the longest sound waves, which phono3py's mesh samples poorly, gives 3% of the conductivity. In grains of 100 nm, whose walls scatter every phonon, it is 2.61 W/(m K), or 99% as much. That includes 2.3 W/(m K) of tunnelling, which was calculated again with the walls' scattering added to the modes' widths. Of the heat in those grains, tunnelling aside, half is carried below 45 cm⁻¹ and nine tenths below 246, and the lowest three branches carry 82%. Tunnelling isn't calculated again for the mean values without four-phonon scattering and with one isotope of each element, but is held at 2.3 W/(m K).", "By the fitted force constants, the lowest optical mode at Γ is 80 cm⁻¹, with 65% of its kinetic energy on C (34% on C2 and 18% on C1), 18% on U and 13% on H; and the lowest mode of the waves that double the cell, at q = (0, 0, 1/2), is 23 cm⁻¹, with 65% of its kinetic energy on U, 24% on O and 10% on C. Under 40 cm⁻¹ the fit can be off by tens of cm⁻¹, and can hide a weak instability. A mode can be low because its atoms are heavy, so these shares needn't show which atom is held most loosely.", "At 600 K its phonons are strongly damped. Heat then also shifts their frequencies, which is left out, and can change the value by a third or more. The widths and the four-phonon share may be too high, and the conductivity too low, since the crystal has stiff bonds, with phonons up to 3095 cm⁻¹, and where such bonds swing, as in a molecular ion, this method can overstate four-phonon scattering. Hydrogen's zero-point motion is large, and its effect on the force constants is left out. In our test, r²SCAN gave LiH 1.5 times its measured conductivity, and NaH 3 times a pressed pellet's.", "A separate calculation of its harmonic spectrum, by frozen waves, found no imaginary mode at its own wavevectors.", "The remaining notes are on the crystal's structure and ground state.", "Its volume ends 6% smaller than in the measured structure from which it began. The calculation leaves out thermal and zero-point expansion."]}, "run_times": {"this_property": ["Drawing of randomly displaced supercells: 4 s on 4 vCPUs (AMD EPYC).", "r²SCAN+rVV10 single point, 146 runs: from 5 s to 30 s (both of those: 81 atoms, 2×2×2 k-mesh) on 16 vCPUs, summing to 29 min.", "r²SCAN DFPT permittivity and Born charges with their ground state (27 atoms, 60 k-points, 144-point k-mesh for the field's response in a reduced basis, 400-point k-mesh for the sum of the electric susceptibility): 2.1 min on 16 vCPUs (Intel Xeon).", "phono3py and FourPhonon, phonon Boltzmann transport with three-phonon scattering and randomly sampled four-phonon processes, after a fit of force constants to given forces (27 atoms, 189 three-phonon q-points): 25 min on 16 vCPUs (AMD EPYC).", "Together these used 15 vCPU-hours."]}}